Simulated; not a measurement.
{"formula": "SrMg5Zn2", "space_group": "Immm", "property": "electric field gradients and quadrupole couplings", "method": {"name": "r²SCAN", "program": "dft", "known_error": "In our tests on 74 crystals, 83 quadrupole couplings of various elements lay typically 10% from the measured ones, and within 25% four times in five, though small ones can be far off."}, "notes": ["The gradients are for atoms at rest. Vzz is the tensor's principal value of largest size. A coupling is the size of eQVzz/h, for the isotope's tabulated quadrupole moment Q (Stone, IAEA, INDC(NDS)-0833, 2021). A site's number counts its element's sites in the structure's order."], "caution": "Some of these results are doubtful; see the notes after them.", "values": {"sites": {"Sr": {"Vzz_1e21_V_per_m2": 4.08, "asymmetry": 0.13, "isotope": "87Sr", "quadrupole_coupling_size_MHz": 30.1, "highest_NQR_line_MHz": 5.01}, "Mg1": {"Vzz_1e21_V_per_m2": -1.53, "asymmetry": 0.3, "isotope": "25Mg", "quadrupole_coupling_size_MHz": 7.35, "highest_NQR_line_MHz": 2.17}, "Mg2": {"Vzz_1e21_V_per_m2": -0.9, "asymmetry": 0.37, "isotope": "25Mg", "quadrupole_coupling_size_MHz": 4.32, "highest_NQR_line_MHz": 1.26}, "Zn": {"Vzz_1e21_V_per_m2": 1.46, "asymmetry": 0.34, "Vzz_axis": "along a", "isotope": "67Zn", "quadrupole_coupling_size_MHz": 4.31, "highest_NQR_line_MHz": 1.27}}}, "structure": {"cell": {"a": 4.287, "b": 8.303, "c": 10.691}, "sites": [["Sr", "2a", 0, 0, 0], ["Mg", "2d", 0.5, 0, 0.5], ["Mg", "8l", 0, 0.1858, 0.3427], ["Zn", "4j", 0.5, 0, 0.2418]], "relaxed_in": "r²SCAN", "starting_structure": "a calculated one from the Alexandria database"}, "ground_state": {"method": "r²SCAN", "program": "dft", "energy_above_hull_meV_per_atom": 0, "magnetic_order": "none"}, "notes_on_the_results": {"notes": ["At Zn, a coarser mesh of k-points changes the gradient by 6%.", "At Sr, Mg1 and Mg2, a coarser mesh of k-points may change the gradient by up to a quarter, or by 0.04 × 10²¹ V/m² where it is small."]}, "run_times": {"this_property": ["r²SCAN single point with electric field gradients, 2 runs (8 atoms): 11 s (1,080 k-points) and 17 s (2,160 k-points) on 16 vCPUs (AMD EPYC)."]}}